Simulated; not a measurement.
{"formula": "BeMnGa4Se8", "space_group": "P-4", "property": "magnetic ordering temperature, exchange couplings and magnons", "method": {"name": "r²SCAN fit to collinear orders' energies, with a classical Monte Carlo", "program": "The DFT code and UppASD 6.0.2", "known_error": "On insulators in our tests, it came within a quarter of the measured ordering temperature for 8 of 17, and was mostly too high."}, "notes": ["The couplings are from the energies of collinear orders, with the relaxed crystal held. 10 runs were made, in cells of up to 28 atoms. The k-meshes have 16 to 27 points.", "The magnons are from linear spin-wave theory without anisotropy.", "The Curie–Weiss temperature is much rougher than an ordering temperature, and can have the wrong sign where couplings compete.", "A coupling's neighbours are the number of such pairs that an atom of its first site has, on average.", "With the same couplings, quantum spins S would have mean-field and Curie–Weiss temperatures (S + 1)/S times as large as these classical ones.", "For Cr, Mn, Fe and Ni, r²SCAN's couplings are about 1.2 to 2.2 times too strong (judging by Alaei et al., arXiv:2504.15764). Classical spins order too low, which partly hides that in the temperature.", "The remaining notes are on the crystal's structure and ground state.", "r²SCAN can choose the wrong magnetic order, or give one to a crystal that really has none."], "caution": "The crystal's structure or ground state is in some doubt; see the notes after the results.", "structure": {"cell": {"a": 5.509, "c": 10.943}, "sites": [["Be", "1a", 0, 0, 0], ["Mn", "1d", 0.5, 0.5, 0.5], ["Ga", "1b", 0, 0, 0.5], ["Ga", "1c", 0.5, 0.5, 0], ["Ga", "2g", 0, 0.5, 0.2436], ["Se", "4h", 0.2298, 0.2494, 0.8776], ["Se", "4h", 0.2314, 0.7449, 0.6374]], "relaxed_in": "r²SCAN", "starting_structure": "a calculated one, made by putting other elements into a structure from the Materials Project or the Crystallography Open Database and relaxing it with the learned potential PET-OMat"}, "values": {"neel_temperature_K": 19, "mean_field_temperature_K": 32, "curie_weiss_temperature_K": -44, "model_keeps_the_order": true, "magnon_bandwidth_meV": 3.9, "fastest_magnon_speed_km_per_s": 3.2, "slowest_magnon_speed_km_per_s": 1.3, "mean_spins_with_what_they_induce_μB": {"Mn": 5.0}, "chief_couplings": [{"pair": "Mn–Mn", "distance_Å": 5.51, "neighbours": 4, "spins": "half opposed", "J_meV": -0.77}, {"pair": "Mn–Mn", "distance_Å": 7.79, "neighbours": 4, "spins": "opposed", "J_meV": -1.94}, {"pair": "Mn–Mn", "distance_Å": 10.94, "neighbours": 2, "spins": "opposed", "J_meV": -0.21}]}, "ground_state": {"method": "r²SCAN", "program": "dft", "energy_above_hull_meV_per_atom": 11, "magnetic_order": "antiferromagnetic"}, "notes_on_the_results": {"notes": ["They are fitted to E = −Σ J e·e over pairs of unit vectors, so a positive J favours parallel spins. There are 3 couplings, out to 10.9 Å, which take in those of longer bonds. The fit misses the energies by 0.02 meV per spin, where those energies span 9.7 meV per spin.", "All of one atom's couplings add up to: Mn +8.19 meV. In such a sum each counts as positive where it favours this order. In the model, parallel spins lie 9.7 meV per spin above this order, with the structure held.", "In the model this order is stable against every small turn, so no spiral, canting or other order lies lower.", "The remaining notes are on the crystal's structure and ground state.", "Without a U, the gap in r²SCAN of a compound with moments on an open d shell can be several times too narrow."]}, "run_times": {"this_property": ["r²SCAN single point, 6 runs (28 atoms, spin-polarised): from 20 s to 30 s (both of those: 16 k-points) on 16 vCPUs (Intel Xeon), summing to 2.4 min.", "r²SCAN single point, 4 runs (28 atoms, 16 k-points, spin-polarised): 44 to 56 s each on 4 vCPUs (Intel Xeon), summing to 3.4 min.", "UppASD, classical Heisenberg Monte Carlo temperature scan with the model's ground state and spin waves (2 spins and 10 couplings per cell, supercells of some thousands of spins): 20 s on 16 vCPUs (AMD EPYC).", "Together these used 57 vCPU-minutes."]}}